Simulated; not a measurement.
{"formula": "YbZrAs2", "space_group": "R-3m", "property": "Bader charges", "method": {"name": "r²SCAN, with Bader's analysis of the density", "program": "our DFT code", "known_error": "In our tests on over 100 crystals, our DFT code's and VASP's mean charges of an element differed by 0.01 e in the median, and by about 0.3 e at most, in perchlorates, where our DFT code's match a calculation with all the electrons."}, "notes": ["A Bader charge is not an oxidation state: in a salt it's usually smaller, and in an alloy it also counts how the atoms share the space.", "Our own script averages the atoms' charges, and gives any maximum of the density on a bond between two like atoms of a non-metal or metalloid to those atoms.", "Electrons between the atoms, as in an electride, count as an atom's unless the density has a maximum there.", "The values leave out spin–orbit coupling.", "The remaining notes are on the crystal's structure and ground state.", "r²SCAN binds trivalent Yb too weakly, by about 0.6 eV for each Yb atom beyond its usual error, and divalent YbCl₂ by 0.4, in our tests against measurement. It also puts Yb's filled 4f levels too high, which narrows the gap of a compound of divalent Yb or closes it."], "caution": "The crystal's structure or ground state is in some doubt; see the notes after the results.", "values": {"mean_charges_e": {"Yb": 1.48, "Zr": 1.79, "As": -1.63}, "mean_basin_volumes_Å3": {"Yb": 15.6, "Zr": 14.5, "As": 29.1}}, "structure": {"cell": {"a": 3.94, "c": 19.704}, "sites": [["Yb", "3a", 0, 0, 0], ["Zr", "3b", 0, 0, 0.5], ["As", "6c", 0, 0, 0.2454]], "relaxed_in": "r²SCAN", "starting_structure": "a guess, made by putting other elements into another crystal's structure, and relaxing or resizing it with learned potentials"}, "ground_state": {"method": "r²SCAN", "program": "our DFT code", "energy_above_hull_meV_per_atom": 0, "magnetic_order": "none"}, "notes_on_the_results": {"notes": ["The remaining notes are on the crystal's structure and ground state.", "Spin–orbit coupling takes the ground state's density of states at the Fermi level from 0.38 to 1.04 per eV per atom. So large a change may come from a sharp peak, and is then unreliable."]}, "run_times": {"this_property": ["Our DFT code, r²SCAN single point with Bader charges (4 atoms, 2,916 k-points): 65 s on 4 vCPUs (Intel Xeon)."]}}